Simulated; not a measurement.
{"material": "amorphous SiO₂/largely crystalline HfO₂ with an oxide layer of 50% In and 50% Li", "family": "dipole layers between amorphous silica and largely crystalline hafnia", "design": {"dopant": "Li", "codopant": "In", "share": 50}, "added_cations_1e14_per_cm2": {"In": 3.63, "Li": 3.63}, "method": "Learned potentials made this structure. NEP89 quenched the two films, and PET-MAD relaxed them, and then, with every mass set to 25 u, melted the middle of the stack at 5000 K, held it at 3200 K for 4.5 ps, cooled it to 1400 K in 9 ps and then to 100 K, and relaxed it. r²SCAN at 500 eV (PAW, Γ point, dipole correction) then relaxed it for up to 12 steps, towards 0.12 eV/Å. Atoms tagged 0 stayed where the potentials put them, and those tagged 2 moved as one body. The undoped stacks' and crystalline oxides' values were calculated beforehand in the DFT code, with the same PAW files. A threshold shift is the vacuum step of a blank, which is the same stack with a layer of HfO₂, less this stack's.", "check_against_measurements": "This method missed its check: for six elements, differences between mean shifts were 0.32 V off, where 0.25 was allowed and predicting no change gives 0.44. That supports a large change's direction, and not its size. The other quantities are unchecked. No measured shift was compared for In. No measured shift was compared for Li.", "limits": "There is no silicon channel, gate metal or fixed charge, and the layer was put at the interface by hand. The potentials have no explicit long-range electrostatics. PET-MAD's energies favour large dipoles more than r²SCAN's do, so it probably exaggerates differences between layers. The slab's free faces can set its gap. The melt's height is fixed by an assumed volume for each oxide, which the added thickness mostly repeats.", "note": "This is one small glass. Its step scatters from glass to glass by 0.6 to 1.2 V, depending on the layer, so only the mean of many is a prediction. A state's shares are as the DFT code divides it among the atoms, and another division would give other shares.", "zero_of_the_shifts": "The blank only adds HfO₂ to HfO₂, which should shift nothing, yet its vacuum step lies 0.26 ± 0.05 V from that of the stack with no layer, for an unknown cause. So the zero of these shifts is unsure by about that much, and those from the blank were mostly more negative than the measured ones.", "threshold_shift_of_all_cells_V": {"mean": -0.662, "standard_error": 0.074, "cells": 127, "mean_from_the_stack_with_no_layer": -0.394}, "r2SCAN": {"vacuum_step_hafnia_less_silica_eV": -1.54, "slab_gap_eV": 2.294, "highest_filled_state_shares": {"O": 0.93, "Si": 0.05, "Hf": 0.0, "Li": 0.02, "In": 0.0}, "lowest_empty_state_shares": {"O": 0.57, "Si": 0.02, "Hf": 0.07, "Li": 0.01, "In": 0.33}, "threshold_shift_V": 0.485, "largest_force_left_eV_per_angstrom": 0.078, "dopants": {"In": {"effective_coordination_number": 4.65, "oxygen_bond_angstrom": 2.11, "share_of_its_oxygens_on_Si": 0.33, "share_of_its_oxygens_on_Hf": 0.67}, "Li": {"effective_coordination_number": 2.73, "oxygen_bond_angstrom": 1.942, "share_of_its_oxygens_on_Si": 0.73, "share_of_its_oxygens_on_Hf": 0.36}}, "Si_O_Si_bridges": 42, "oxygens_on_one_Si": 12, "O_O_bonds": 0}, "structure_from_the_learned_potentials": {"cell_angstrom": [10.5, 10.5, 28.0], "elements": "O Si O O O Si Si Si Si O O Si O O Si O O Si O O O Si O O O O O Si Si Si O O O O O Si O Si O Si O O O Si Si O O O Si Si O O Si O Si O O O O O O Si O O Si O O O O O O Si Hf O O Hf O Hf O Hf O O Hf O Hf O O O O O Hf Hf Hf O O Hf O O O Hf O Hf O Hf O O O O Hf Hf Hf Hf O Hf O O O Hf O O O O O Hf O Hf O O O O Hf O O O O Hf O O O O O Hf O O Li Li Li Li O O O In O O O O O In In In", "tags": "0001011010000111101011011110001101000101110000011001111010000110010101112222112111222211111122212211222211112211122221122121221111122111212222111111111111111111", "positions_angstrom": [[9.705, 2.914, 5.145], [5.353, 4.503, 6.556], [2.316, 9.972, 5.67], [6.279, 3.511, 10.578], [0.91, 6.389, 7.485], [9.996, 9.512, 11.796], [8.354, 7.112, 11.608], [0.956, 6.766, 5.886], [2.486, 3.867, 13.699], [6.154, 0.969, 7.751], [7.594, 1.298, 5.583], [10.492, 2.656, 8.295], [0.578, 3.699, 7.2], [5.7, 8.313, 8.607], [6.962, 2.976, 11.993], [7.413, 6.924, 12.918], [2.301, 10.289, 9.957], [9.18, 1.547, 5.921], [7.737, 8.026, 10.394], [6.654, 5.392, 6.176], [0.448, 4.431, 11.677], [2.042, 6.494, 15.038], [1.204, 1.643, 8.673], [1.458, 2.6, 13.773], [9.65, 7.941, 12.172], [5.339, 10.37, 10.067], [8.836, 5.664, 11.001], [7.882, 5.614, 7.182], [3.874, 9.891, 6.206], [2.011, 6.292, 8.671], [1.57, 5.108, 14.281], [6.277, 6.072, 9.899], [5.508, 2.968, 6.039], [2.944, 4.421, 12.218], [10.183, 0.298, 5.572], [0.75, 9.684, 6.135], [4.953, 0.424, 5.504], [6.854, 7.426, 9.095], [9.308, 1.839, 7.52], [1.92, 4.096, 11.014], [10.347, 9.546, 10.217], [2.069, 2.506, 10.821], [0.666, 5.363, 5.063], [6.073, 1.426, 6.186], [3.725, 6.947, 6.368], [9.153, 5.271, 6.337], [5.13, 4.514, 8.177], [2.109, 5.022, 9.665], [9.515, 4.19, 10.94], [10.303, 4.247, 5.878], [4.221, 5.457, 5.911], [9.932, 3.507, 9.543], [2.441, 1.416, 9.671], [6.689, 1.406, 12.426], [6.309, 4.569, 9.317], [3.804, 10.355, 7.77], [7.798, 8.882, 16.892], [2.442, 7.147, 5.432], [4.506, 8.368, 6.131], [0.769, 9.697, 7.768], [0.193, 8.203, 5.669], [1.156, 9.275, 9.303], [8.575, 3.151, 11.729], [7.91, 7.113, 7.832], [4.909, 0.551, 8.72], [3.6, 6.364, 15.364], [7.689, 4.542, 8.403], [3.912, 1.826, 9.164], [3.37, 6.848, 7.965], [3.82, 3.496, 14.483], [1.644, 7.71, 9.535], [7.777, 0.427, 13.233], [0.96, 6.567, 22.498], [0.952, 2.565, 20.93], [0.96, 5.09, 21.115], [4.458, 1.313, 22.511], [7.359, 9.624, 14.098], [7.706, 7.692, 14.862], [2.709, 5.416, 22.931], [0.981, 3.05, 18.65], [2.797, 0.232, 15.496], [8.941, 6.353, 17.945], [6.207, 3.976, 21.404], [6.21, 0.165, 22.937], [0.956, 1.31, 22.51], [7.956, 10.343, 21.116], [1.701, 7.737, 14.114], [2.717, 8.958, 19.25], [0.991, 8.823, 17.247], [8.006, 3.808, 16.993], [4.932, 5.839, 16.713], [4.539, 2.93, 18.792], [7.958, 6.566, 22.501], [4.454, 7.814, 20.923], [0.958, 10.345, 21.109], [9.799, 5.125, 16.633], [2.706, 2.607, 22.885], [7.953, 2.566, 20.925], [0.553, 10.177, 12.777], [9.936, 10.215, 17.601], [6.21, 7.856, 22.878], [7.957, 1.314, 22.509], [4.459, 10.341, 21.122], [2.708, 3.974, 21.409], [9.613, 3.418, 19.278], [8.328, 0.973, 17.745], [2.755, 3.765, 19.325], [8.568, 1.518, 14.176], [6.208, 9.228, 21.406], [9.707, 9.231, 21.395], [6.447, 0.032, 17.333], [10.424, 2.239, 14.933], [0.451, 3.177, 16.66], [4.458, 6.561, 22.506], [2.702, 7.859, 22.876], [9.7, 2.61, 22.887], [7.954, 7.816, 20.916], [1.429, 7.062, 18.311], [9.249, 6.569, 15.188], [9.709, 5.421, 22.929], [4.457, 5.09, 21.115], [3.378, 6.674, 18.043], [9.708, 7.861, 22.866], [4.578, 8.179, 18.842], [4.454, 2.562, 20.926], [2.706, 9.227, 21.401], [4.65, 9.54, 17.327], [6.07, 1.412, 15.829], [9.469, 9.005, 19.179], [6.009, 1.472, 18.656], [7.885, 7.753, 18.722], [9.709, 0.166, 22.926], [6.208, 5.414, 22.929], [0.748, 0.971, 18.374], [5.997, 6.835, 18.174], [7.79, 2.741, 18.723], [2.703, 0.164, 22.93], [6.343, 9.193, 19.259], [7.957, 5.093, 21.113], [0.96, 7.815, 20.912], [6.205, 2.607, 22.88], [9.706, 3.978, 21.41], [3.317, 1.757, 17.673], [1.108, 6.412, 16.368], [6.075, 5.636, 13.482], [7.047, 9.961, 10.492], [4.303, 8.796, 9.62], [10.142, 5.437, 13.715], [6.258, 3.935, 19.33], [10.424, 0.305, 15.677], [4.832, 3.924, 17.027], [2.54, 10.331, 17.593], [8.59, 10.364, 11.918], [6.324, 6.383, 15.361], [0.717, 5.192, 18.357], [6.568, 3.837, 13.32], [9.37, 3.958, 14.788], [7.35, 3.078, 15.125], [4.026, 1.904, 15.673], [1.333, 9.639, 14.572]]}, "structure_after_r2SCAN": {"cell_angstrom": [10.5, 10.5, 28.0], "elements": "O Si O O O Si Si Si Si O O Si O O Si O O Si O O O Si O O O O O Si Si Si O O O O O Si O Si O Si O O O Si Si O O O Si Si O O Si O Si O O O O O O Si O O Si O O O O O O Si Hf O O Hf O Hf O Hf O O Hf O Hf O O O O O Hf Hf Hf O O Hf O O O Hf O Hf O Hf O O O O Hf Hf Hf Hf O Hf O O O Hf O O O O O Hf O Hf O O O O Hf O O O O Hf O O O O O Hf O O Li Li Li Li O O O In O O O O O In In In", "tags": "0001011010000111101011011110001101000101110000011001111010000110010101112222112111222211111122212211222211112211122221122121221111122111212222111111111111111111", "positions_angstrom": [[9.705, 2.914, 5.145], [5.353, 4.503, 6.556], [2.316, 9.972, 5.67], [6.248, 3.599, 10.573], [0.91, 6.389, 7.485], [10.057, 9.724, 11.731], [8.466, 7.282, 11.523], [0.956, 6.766, 5.886], [2.751, 4.141, 13.559], [6.154, 0.969, 7.751], [7.594, 1.298, 5.583], [10.492, 2.656, 8.295], [0.578, 3.699, 7.2], [5.696, 8.361, 8.606], [7.007, 3.19, 11.968], [7.515, 7.117, 12.816], [2.327, 10.287, 9.95], [9.18, 1.547, 5.921], [7.796, 8.145, 10.313], [6.654, 5.392, 6.176], [0.542, 4.502, 11.64], [2.391, 6.821, 14.8], [1.204, 1.643, 8.673], [1.764, 2.85, 13.669], [9.694, 8.17, 12.173], [5.341, 10.418, 10.094], [9.024, 5.858, 10.926], [7.882, 5.614, 7.182], [3.874, 9.891, 6.206], [2.011, 6.292, 8.671], [1.869, 5.434, 14.062], [6.325, 6.131, 9.883], [5.508, 2.968, 6.039], [3.114, 4.532, 12.014], [10.183, 0.298, 5.572], [0.75, 9.684, 6.135], [4.953, 0.424, 5.504], [6.87, 7.489, 9.07], [9.308, 1.839, 7.52], [1.987, 4.101, 10.949], [10.358, 9.625, 10.153], [2.09, 2.502, 10.823], [0.666, 5.363, 5.063], [6.073, 1.426, 6.186], [3.725, 6.947, 6.368], [9.153, 5.271, 6.337], [5.13, 4.514, 8.177], [2.122, 4.979, 9.577], [9.604, 4.334, 10.884], [10.303, 4.247, 5.878], [4.221, 5.457, 5.911], [9.981, 3.568, 9.52], [2.451, 1.417, 9.66], [6.769, 1.64, 12.469], [6.308, 4.626, 9.302], [3.804, 10.355, 7.77], [8.204, 9.162, 16.701], [2.442, 7.147, 5.432], [4.506, 8.368, 6.131], [0.769, 9.697, 7.768], [0.193, 8.203, 5.669], [1.178, 9.28, 9.286], [8.602, 3.356, 11.656], [7.91, 7.113, 7.832], [4.909, 0.551, 8.72], [3.952, 6.659, 15.129], [7.689, 4.542, 8.403], [3.912, 1.836, 9.137], [3.37, 6.848, 7.965], [4.091, 3.85, 14.356], [1.634, 7.708, 9.543], [7.94, 0.708, 13.189], [1.38, 6.89, 22.271], [1.372, 2.887, 20.703], [1.38, 5.413, 20.887], [4.878, 1.636, 22.283], [7.573, 9.903, 14.074], [8.029, 7.948, 14.687], [3.129, 5.739, 22.703], [1.392, 3.381, 18.424], [3.181, 0.488, 15.235], [9.346, 6.657, 17.752], [6.627, 4.299, 21.177], [6.63, 0.487, 22.709], [1.376, 1.632, 22.282], [8.376, 10.666, 20.888], [2.062, 8.059, 13.863], [3.127, 9.32, 19.026], [1.396, 9.152, 17.008], [8.401, 4.119, 16.822], [5.243, 6.158, 16.555], [4.952, 3.214, 18.553], [8.378, 6.888, 22.273], [4.874, 8.136, 20.695], [1.378, 10.668, 20.881], [10.176, 5.441, 16.423], [3.126, 2.929, 22.657], [8.373, 2.889, 20.697], [0.647, 10.414, 12.646], [10.34, 10.53, 17.401], [6.63, 8.178, 22.651], [8.377, 1.637, 22.281], [4.879, 10.664, 20.894], [3.128, 4.297, 21.181], [10.028, 3.749, 19.058], [8.732, 1.282, 17.515], [3.178, 4.072, 19.097], [8.809, 1.801, 14.056], [6.628, 9.55, 21.179], [10.127, 9.553, 21.167], [6.858, 0.34, 17.071], [10.689, 2.537, 14.765], [0.782, 3.496, 16.447], [4.878, 6.883, 22.278], [3.122, 8.181, 22.648], [10.12, 2.933, 22.659], [8.374, 8.138, 20.688], [1.793, 7.402, 18.084], [9.598, 6.866, 14.979], [10.129, 5.744, 22.701], [4.877, 5.412, 20.888], [3.745, 7.036, 17.832], [10.128, 8.184, 22.638], [4.986, 8.529, 18.623], [4.874, 2.885, 20.698], [3.126, 9.55, 21.173], [5.059, 9.866, 17.091], [6.412, 1.726, 15.616], [9.9, 9.295, 18.959], [6.418, 1.767, 18.412], [8.276, 8.059, 18.504], [10.129, 0.489, 22.699], [6.628, 5.737, 22.701], [1.15, 1.299, 18.141], [6.371, 7.159, 17.991], [8.205, 3.036, 18.522], [3.123, 0.487, 22.702], [6.753, 9.523, 19.04], [8.377, 5.416, 20.886], [1.38, 8.138, 20.684], [6.625, 2.93, 22.652], [10.126, 4.301, 21.182], [3.705, 2.079, 17.414], [1.474, 6.759, 16.144], [6.165, 5.94, 13.433], [7.084, 10.06, 10.468], [4.34, 8.826, 9.7], [10.446, 5.728, 13.488], [6.667, 4.226, 19.109], [10.776, 0.61, 15.476], [5.251, 4.245, 16.821], [2.943, 10.646, 17.342], [8.667, 10.604, 11.834], [6.675, 6.665, 15.267], [1.141, 5.51, 18.125], [6.69, 4.134, 13.253], [9.661, 4.266, 14.577], [7.637, 3.455, 14.986], [4.378, 2.169, 15.4], [1.665, 9.958, 14.338]]}, "run_times": ["melt and quench of 2 cells with the learned potential PET-MAD, 64 runs (160 atoms): 4,083 to 8,524 s each on 4 vCPUs (AMD EPYC).", "r²SCAN relaxation, 127 runs (160 atoms): 105 to 904 s each on 16 vCPUs (AMD EPYC, Intel Xeon).", "HSE06 single point, 4 runs (160 atoms): 442 to 1,433 s each on 16 vCPUs (AMD EPYC, Intel Xeon)."]}